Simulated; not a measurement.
{"formula": "TiS3", "space_group": "P2_1/m", "property": "the gap in a hybrid whose share of exact exchange follows the crystal's screening", "method": {"name": "a dielectric-dependent hybrid, starting from the crystal as relaxed in r²SCAN+rVV10", "program": "dft", "run_in": "DD-r²SCANH", "in_general": "DD-r²SCANH is r²SCAN with a share 1/ε∞ of exact exchange at every range. Elements beyond Ni bring spin–orbit coupling, except beside some lanthanides. Zero-point motion, narrowing wide gaps by up to 1 eV, is omitted. Allowing for both, over 39 solids (Riemelmoser et al., 2026, Nat. Commun. 17, 8323) its mean error was 0.1 eV for gaps under 4.5 eV and 0.4 above. HSE06 rivals it only below 2 eV. The DFT code gives the permittivity and the levels, and our own scripts find the band edges among them.", "caveats": ["This hybrid has no fitted number, but its authors chose r²SCAN as its base by agreement with measured band gaps, and this crystal may have been among those compared."]}, "caution": "Some of these results are doubtful; see the notes after them.", "structure": {"cell": {"a": 4.996, "b": 3.402, "c": 8.818, "beta": 97.44}, "sites": [["Ti", "2e", 0.2155, 0.25, 0.3476], ["S", "2e", 0.0293, 0.25, 0.822], ["S", "2e", 0.6227, 0.25, 0.8254], ["S", "2e", 0.7381, 0.25, 0.4498]], "relaxed_in": "r²SCAN+rVV10", "starting_structure": "a measured one from the Crystallography Open Database"}, "values": {"band_gap_by_DD-r²SCANH_in_eV": 1.09, "excess_of_the_least_direct_gap_over_the_band_gap_by_DD-r²SCANH_in_eV": 0.02, "electronic_permittivity_by_r²SCAN": 9.71}, "notes_on_the_results": {"notes": ["The DFT code calculated the crystal as relaxed in r²SCAN+rVV10, with no atom moved, in the dielectric-dependent hybrid DD-r²SCANH, which here is r²SCAN with 10.3% exact exchange at every range.", "That share is the inverse of the electronic permittivity, which by perturbation theory in r²SCAN is 9.71, the mean of the principal values 6.45, 9.80 and 12.88. One share is a rough description of screening that differs so much by direction.", "Band gap in DD-r²SCANH, without spin–orbit coupling: 1.09 eV, indirect, from Γ to the zone-boundary point k = (0, 0, 0.5). The least direct gap is 1.11 eV, at the zone-boundary point k = (0, 0, 0.5). Here k is in the reciprocal axes of the conventional cell."]}, "run_times": {"this_calculation": ["r²SCAN DFPT permittivity and Born charges with their ground state (8 atoms, 288 k-points, 1,152-point k-mesh for the field's response in a reduced basis): 3.0 min on 16 vCPUs (Intel Xeon).", "r²SCAN-based global hybrid single point (8 atoms, 120 k-points): 41 s on 16 vCPUs (Intel Xeon).", "r²SCAN-based global hybrid single point with band energies (8 atoms, 120 k-points, bands at 2 k-points): 37 s on 16 vCPUs (AMD EPYC).", "Together these used 68 vCPU-minutes."]}}